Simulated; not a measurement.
{"material": "amorphous SiO₂/largely crystalline HfO₂ with an oxide layer of 50% Gd and 50% Nb", "family": "dipole layers between amorphous silica and largely crystalline hafnia", "design": {"dopant": "Nb", "codopant": "Gd", "share": 50}, "added_cations_1e14_per_cm2": {"Gd": 3.63, "Nb": 3.63}, "method": "Learned potentials made this structure. NEP89 quenched the two films, and PET-MAD relaxed them, and then, with every mass set to 25 u, melted the middle of the stack at 5000 K, held it at 3200 K for 4.5 ps, cooled it to 1400 K in 9 ps and then to 100 K, and relaxed it. r²SCAN in VASP at 420 eV (PAW, Γ point, dipole correction) then relaxed it for up to 12 steps, towards 0.12 eV/Å. Atoms tagged 0 stayed where the potentials put them, and those tagged 2 moved as one body. A threshold shift is the vacuum step of a blank, which is the same stack with a layer of HfO₂, less this stack's. The learned potential is poor for open 4f shells, so it melted Y in place of Gd, and only the DFT relaxation tells the two apart. There Gd is trivalent, with its 4f electrons held in the core, so their levels are left out of the gap. Our DFT code has no PAW file of Eu, Gd or Yb with 4f in the core, so VASP calculated these cells. The undoped ones are our DFT code's.", "check_against_measurements": "This method missed its check: for six elements, differences between mean shifts were 0.32 V off, where 0.25 was allowed and predicting no change gives 0.44. That supports a large change's direction, and not its size. The other quantities are unchecked. Measured with Gd alone, in other stacks: about −0.35 V from a cap of unknown dose, though +0.11 V without the gate's silicon overlayer (Caraveo-Frescas et al., Applied Physics Letters, 2012). No measured shift was compared for Nb.", "limits": "There is no silicon channel, gate metal or fixed charge, and the layer was put at the interface by hand. The potentials have no explicit long-range electrostatics. PET-MAD's energies favour large dipoles more than r²SCAN's do, so it probably exaggerates differences between layers. The slab's free faces can set its gap. The melt's height is fixed by an assumed volume for each oxide, which the added thickness mostly repeats.", "note": "This is one small glass. Its step scatters from glass to glass by 0.6 to 1.2 V, depending on the layer, so only the mean of many is a prediction. A state's shares are of its weight inside VASP's PAW spheres, and another division would give other shares.", "zero_of_the_shifts": "The blank only adds HfO₂ to HfO₂, which should shift nothing, yet its vacuum step lies 0.26 ± 0.05 V from that of the stack with no layer, for an unknown cause. So the zero of these shifts is unsure by about that much, and those from the blank were mostly more negative than the measured ones. This layer's mean shift is negative from the blank and positive from the stack with no layer, so the calculation doesn't show which way it moves a threshold.", "threshold_shift_of_all_cells_V": {"mean": -0.213, "standard_error": 0.074, "cells": 127, "mean_from_the_stack_with_no_layer": 0.05}, "r2SCAN": {"vacuum_step_hafnia_less_silica_eV": -1.979, "slab_gap_eV": 3.205, "highest_filled_state_shares": {"O": 0.98, "Si": 0.02, "Hf": 0.0, "Gd": 0.0, "Nb": 0.0}, "lowest_empty_state_shares": {"O": 0.15, "Si": 0.0, "Hf": 0.07, "Gd": 0.05, "Nb": 0.74}, "threshold_shift_V": 0.361, "largest_force_left_eV_per_angstrom": 0.322, "dopants": {"Gd": {"effective_coordination_number": 5.22, "oxygen_bond_angstrom": 2.262, "share_of_its_oxygens_on_Si": 0.42, "share_of_its_oxygens_on_Hf": 0.37}, "Nb": {"effective_coordination_number": 4.29, "oxygen_bond_angstrom": 1.92, "share_of_its_oxygens_on_Si": 0.22, "share_of_its_oxygens_on_Hf": 0.56}}, "Si_O_Si_bridges": 42, "oxygens_on_one_Si": 11, "O_O_bonds": 0}, "structure_from_the_learned_potentials": {"cell_angstrom": [10.5, 10.5, 30.0], "elements": "O O O O Si O Si O O O O O Si O O Si Si Si O Si Si O O O Si O Si O O Si O O O Si O O O O O Si Si O O Si O O O O O Si Si O O O O O O Si Si O Si O O O Si Si O O Si O O Si O O Hf Hf O O O O O O O O O Hf Hf O Hf O Hf Hf Hf Hf O O Hf O Hf O O O O O O O O Hf Hf O Hf Hf Hf O O O Hf O O O O O O Hf O Hf O O O O O O Hf Hf O O O Hf O O O O Hf Hf O O Gd O O O O Nb Nb O O O O O Nb O Gd Gd O O Nb O O Gd", "tags": "101100001101111010111001000011101101111100010001011101000000111001010010112112121122211212111222212212111212222211222221211211111212212111122212111111111111111111111111", "positions_angstrom": [[5.969, 6.218, 9.824], [8.443, 6.073, 8.037], [7.09, 5.376, 13.083], [5.887, 0.078, 12.426], [9.724, 2.888, 8.518], [2.887, 0.908, 8.222], [4.263, 3.494, 7.19], [10.034, 6.24, 6.027], [0.705, 9.142, 10.37], [2.042, 10.317, 12.212], [4.219, 4.968, 6.524], [8.766, 6.138, 10.932], [3.533, 1.78, 9.445], [3.207, 6.177, 13.696], [0.169, 4.038, 14.112], [7.697, 0.242, 6.048], [2.238, 1.432, 12.117], [8.454, 5.959, 6.404], [7.098, 1.838, 11.302], [10.106, 2.772, 13.258], [8.268, 6.37, 12.491], [3.634, 6.554, 8.385], [2.22, 6.694, 6.221], [9.047, 3.341, 12.088], [1.938, 1.7, 7.136], [7.77, 4.581, 5.813], [6.352, 8.117, 6.307], [4.83, 7.526, 6.163], [7.632, 4.066, 9.916], [6.089, 0.563, 10.919], [5.595, 0.516, 15.191], [3.028, 2.708, 6.434], [8.907, 8.78, 9.164], [8.656, 5.3, 9.496], [8.655, 2.882, 7.331], [9.201, 1.963, 9.756], [7.787, 7.88, 12.824], [9.263, 1.74, 14.108], [2.44, 1.935, 10.588], [8.265, 2.833, 10.766], [7.491, 9.409, 8.691], [9.236, 10.458, 5.604], [0.541, 7.594, 8.122], [1.055, 9.082, 11.955], [6.641, 9.567, 5.575], [3.904, 3.24, 8.783], [10.012, 4.357, 9.153], [6.778, 9.92, 10.036], [6.643, 8.289, 7.89], [4.454, 6.272, 9.746], [6.864, 4.572, 14.512], [1.785, 7.678, 12.206], [7.672, 0.173, 7.682], [9.517, 6.31, 13.655], [0.144, 10.117, 7.889], [0.609, 8.67, 5.72], [5.844, 3.1, 7.019], [0.024, 8.908, 8.97], [0.727, 7.261, 6.521], [7.322, 1.73, 5.496], [9.767, 5.146, 14.876], [0.849, 2.121, 12.52], [3.425, 6.1, 10.957], [1.306, 0.767, 5.964], [0.179, 10.134, 6.259], [3.254, 7.035, 12.31], [0.671, 2.4, 7.937], [5.988, 5.424, 15.642], [3.73, 6.478, 6.788], [7.495, 7.1, 5.761], [4.855, 1.102, 10.056], [7.357, 3.101, 6.402], [7.552, 8.814, 20.629], [10.166, 1.815, 20.719], [7.389, 7.159, 24.076], [0.955, 3.471, 20.325], [7.84, 7.213, 18.514], [8.537, 1.91, 24.504], [2.61, 3.885, 19.196], [8.863, 3.661, 22.691], [7.467, 2.03, 20.476], [0.055, 10.361, 18.509], [3.286, 5.406, 24.502], [0.889, 3.657, 22.498], [0.85, 8.909, 24.457], [1.129, 0.23, 20.335], [8.739, 2.104, 18.859], [8.538, 8.908, 24.504], [6.548, 3.875, 20.362], [6.137, 3.662, 22.492], [3.684, 8.901, 19.186], [3.811, 2.038, 19.206], [1.043, 7.3, 20.418], [7.389, 3.66, 24.078], [3.292, 8.913, 24.501], [6.096, 8.911, 24.446], [4.728, 8.912, 22.971], [7.587, 5.554, 20.676], [9.98, 8.91, 22.982], [3.292, 1.91, 24.5], [8.013, 0.13, 19.023], [3.608, 3.66, 22.683], [7.554, 1.718, 17.104], [0.196, 5.394, 20.625], [2.238, 9.046, 20.597], [3.613, 7.16, 22.691], [5.018, 7.697, 15.431], [4.728, 1.912, 22.971], [7.392, 0.158, 24.078], [0.848, 1.911, 24.459], [9.98, 1.911, 22.983], [2.142, 3.658, 24.081], [6.486, 0.15, 20.443], [2.623, 8.688, 17.372], [8.861, 7.163, 22.686], [6.092, 5.411, 24.448], [2.142, 7.16, 24.082], [6.139, 7.158, 22.49], [0.891, 7.163, 22.497], [4.982, 5.5, 20.784], [3.612, 0.162, 22.684], [2.242, 1.893, 20.644], [5.144, 3.728, 18.911], [2.146, 0.159, 24.083], [5.197, 0.029, 18.867], [6.445, 7.123, 20.364], [5.226, 7.199, 18.615], [7.878, 3.886, 18.752], [4.97, 1.803, 20.822], [0.844, 5.414, 24.45], [3.589, 4.023, 15.31], [8.534, 5.412, 24.501], [4.726, 5.409, 22.973], [3.933, 5.399, 18.909], [6.096, 1.913, 24.445], [4.993, 8.871, 20.818], [10.456, 7.436, 18.767], [6.489, 7.398, 16.783], [10.204, 8.981, 20.826], [8.865, 0.16, 22.692], [0.89, 0.159, 22.502], [6.14, 0.159, 22.491], [8.977, 8.858, 19.156], [9.976, 5.413, 22.977], [8.323, 4.427, 15.182], [10.39, 3.335, 18.631], [5.89, 8.786, 13.666], [3.458, 1.821, 13.037], [7.932, 9.875, 14.464], [3.359, 5.982, 17.066], [10.29, 5.652, 16.284], [9.164, 8.577, 14.449], [4.002, 5.762, 15.364], [2.021, 0.729, 15.983], [2.799, 6.889, 19.632], [10.286, 9.1, 12.96], [2.615, 0.281, 18.804], [10.486, 9.108, 15.834], [1.313, 9.917, 16.978], [8.081, 7.458, 15.608], [7.218, 1.424, 13.734], [3.776, 1.925, 15.086], [6.641, 9.319, 17.058], [4.452, 8.066, 12.344], [6.083, 0.626, 17.022], [4.508, 1.768, 17.248], [6.122, 3.18, 14.29], [9.47, 5.451, 18.275]]}, "structure_after_r2SCAN": {"cell_angstrom": [10.5, 10.5, 30.0], "elements": "O O O O Si O Si O O O O O Si O O Si Si Si O Si Si O O O Si O Si O O Si O O O Si O O O O O Si Si O O Si O O O O O Si Si O O O O O O Si Si O Si O O O Si Si O O Si O O Si O O Hf Hf O O O O O O O O O Hf Hf O Hf O Hf Hf Hf Hf O O Hf O Hf O O O O O O O O Hf Hf O Hf Hf Hf O O O Hf O O O O O O Hf O Hf O O O O O O Hf Hf O O O Hf O O O O Hf Hf O O Gd O O O O Nb Nb O O O O O Nb O Gd Gd O O Nb O O Gd", "tags": "101100001101111010111001000011101101111100010001011101000000111001010010112112121122211212111222212212111212222211222221211211111212212111122212111111111111111111111111", "positions_angstrom": [[5.984, 6.019, 9.712], [8.443, 6.073, 8.037], [7.129, 5.335, 13.052], [5.774, 0.105, 12.395], [9.724, 2.888, 8.518], [2.887, 0.908, 8.222], [4.263, 3.494, 7.19], [10.034, 6.24, 6.027], [0.745, 9.206, 10.328], [2.163, 10.264, 12.176], [4.219, 4.968, 6.524], [8.759, 6.107, 10.867], [3.503, 1.791, 9.434], [3.153, 6.114, 13.585], [0.216, 4.001, 13.945], [7.697, 0.242, 6.048], [2.211, 1.395, 12.073], [8.454, 5.959, 6.404], [7.057, 1.773, 11.226], [10.12, 2.646, 13.272], [8.265, 6.338, 12.402], [3.634, 6.554, 8.385], [2.22, 6.694, 6.221], [8.93, 3.125, 12.175], [1.938, 1.7, 7.136], [7.77, 4.581, 5.813], [6.352, 8.117, 6.307], [4.83, 7.526, 6.163], [7.65, 4.01, 9.917], [6.021, 0.532, 10.879], [5.692, 0.429, 15.13], [3.028, 2.708, 6.434], [8.908, 8.793, 9.188], [8.637, 5.268, 9.459], [8.655, 2.882, 7.331], [9.232, 1.938, 9.754], [7.79, 7.843, 12.696], [9.343, 1.714, 14.285], [2.396, 1.94, 10.559], [8.248, 2.756, 10.746], [7.491, 9.409, 8.691], [9.236, 10.458, 5.604], [0.541, 7.594, 8.122], [1.151, 9.049, 11.878], [6.641, 9.567, 5.575], [3.904, 3.24, 8.783], [10.012, 4.357, 9.153], [6.733, 9.88, 10.029], [6.643, 8.289, 7.89], [4.469, 6.115, 9.687], [6.922, 4.598, 14.523], [1.864, 7.621, 12.0], [7.672, 0.173, 7.682], [9.554, 6.284, 13.498], [0.144, 10.117, 7.889], [0.609, 8.67, 5.72], [5.844, 3.1, 7.019], [0.024, 8.908, 8.97], [0.727, 7.261, 6.521], [7.322, 1.73, 5.496], [9.868, 5.15, 14.701], [0.742, 1.914, 12.44], [3.454, 5.845, 10.897], [1.306, 0.767, 5.964], [0.179, 10.134, 6.259], [3.278, 6.888, 12.161], [0.671, 2.4, 7.937], [6.041, 5.511, 15.586], [3.73, 6.478, 6.788], [7.495, 7.1, 5.761], [4.808, 1.079, 10.015], [7.357, 3.101, 6.402], [7.39, 8.958, 20.295], [9.987, 1.999, 20.472], [7.195, 7.319, 23.79], [0.793, 3.644, 20.064], [7.729, 7.182, 18.396], [8.342, 2.069, 24.218], [2.456, 4.088, 18.983], [8.669, 3.82, 22.405], [7.256, 2.197, 20.236], [-0.074, 10.545, 18.265], [3.092, 5.565, 24.216], [0.695, 3.816, 22.212], [0.656, 9.068, 24.171], [0.96, 0.378, 20.07], [8.618, 2.294, 18.673], [8.344, 9.067, 24.218], [6.4, 4.033, 20.109], [5.943, 3.821, 22.205], [3.566, 9.008, 18.955], [3.618, 2.279, 18.946], [0.838, 7.508, 20.131], [7.195, 3.819, 23.792], [3.098, 9.072, 24.214], [5.902, 9.07, 24.159], [4.534, 9.071, 22.685], [7.397, 5.669, 20.581], [9.786, 9.069, 22.696], [3.097, 2.069, 24.214], [7.864, 0.36, 18.831], [3.414, 3.819, 22.397], [7.607, 1.878, 16.866], [0.051, 5.575, 20.298], [2.051, 9.212, 20.324], [3.418, 7.32, 22.405], [5.052, 7.793, 15.358], [4.534, 2.071, 22.684], [7.198, 0.318, 23.791], [0.653, 2.07, 24.173], [9.786, 2.07, 22.697], [1.948, 3.818, 23.795], [6.324, 0.269, 20.198], [2.606, 8.839, 17.128], [8.667, 7.322, 22.4], [5.898, 5.57, 24.162], [1.948, 7.319, 23.796], [5.944, 7.318, 22.203], [0.697, 7.322, 22.211], [4.802, 5.665, 20.544], [3.418, 0.322, 22.398], [2.049, 2.068, 20.362], [4.968, 3.926, 18.672], [1.952, 0.318, 23.796], [5.23, -0.189, 18.571], [6.319, 7.24, 20.153], [5.121, 7.321, 18.4], [7.767, 4.071, 18.562], [4.758, 1.866, 20.494], [0.65, 5.573, 24.163], [3.707, 4.085, 15.393], [8.34, 5.572, 24.214], [4.531, 5.568, 22.687], [3.775, 5.601, 18.711], [5.902, 2.072, 24.158], [4.82, 9.008, 20.61], [10.298, 7.66, 18.452], [6.529, 7.457, 16.682], [10.004, 9.152, 20.531], [8.67, 0.319, 22.405], [0.696, 0.318, 22.216], [5.945, 0.318, 22.205], [8.748, 9.013, 18.768], [9.782, 5.572, 22.69], [8.417, 4.492, 15.151], [10.286, 3.465, 18.366], [5.894, 8.741, 13.488], [3.383, 1.9, 12.988], [7.954, 9.836, 14.274], [3.192, 6.175, 16.88], [10.494, 5.734, 16.019], [9.212, 8.531, 14.348], [4.004, 5.87, 15.27], [2.037, 0.918, 15.768], [2.62, 7.06, 19.4], [10.391, 9.032, 12.884], [2.537, 0.437, 18.579], [10.461, 9.201, 15.695], [1.299, 10.115, 16.788], [8.15, 7.358, 15.541], [7.314, 1.437, 13.67], [3.944, 2.008, 14.996], [7.119, 9.321, 17.01], [4.527, 7.864, 12.135], [6.239, 0.628, 16.943], [4.642, 1.783, 17.22], [6.182, 3.191, 14.332], [9.423, 5.589, 17.921]]}, "run_times": ["melt and quench of 2 cells with the learned potential PET-MAD, 64 runs (168 atoms): 2,176 to 6,065 s each on 4 vCPUs (AMD EPYC, Intel Xeon).", "r²SCAN relaxation in VASP, 128 runs (168 atoms): 936 to 8,833 s each on 16 vCPUs (AMD EPYC, Intel Xeon).", "HSE06 single point in VASP, 4 runs (168 atoms): 1,689 to 2,091 s each on 16 vCPUs (AMD EPYC)."]}